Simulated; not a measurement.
{"title": "The resistivity that dilute Br adds to W", "method": "Plane-wave PAW DFT in our DFT code, at 570 eV with a Fermi–Dirac smearing of 0.1 eV. In a small cell of 64 sites, r²SCAN relaxed each defect from one or more shaken starts with no symmetry, and the lowest end was searched for lower electronic and magnetic states in each functional but LAK, which is run without spin, and only where r²SCAN finds no moment. A moment that gains under 0.01 eV is dropped. That form, and up to two within 0.2 eV of it, were then relaxed with their symmetry held in a large cell of 216 sites at the crystal's own lattice, which chose between them. The resistivity is that of a lone defect in the infinite metal, to all orders in the large cell's self-consistent potential (on 4×4×4 k-points), and is averaged over its equivalent sites and orientations. One at.% is one defect for each 100 of the crystal's atoms. PBEsol, RPBE and LAK take the same structure, scaled to their own volume of the crystal. It's the cold, dilute limit, with no phonons, clusters or Kondo effect, and with no spin–orbit coupling unless that is named.", "our tests": "In our r²SCAN tests on about ten symmetric defects in six good metals, a denser mesh or a smearing of 0.04 eV changed the resistivity by at most 2%, and a cell of half the size by at most 4% (or 5% for one very weak scatterer). On 28 impurities' places, about twice as many fresh starts of the same kinds found nothing lower by more than about 0.01 eV, but other kinds of start often did. The functionals' spread is no bound on the error. Where H, B, C, N, O, F, P, S, Cl or Ar stands for a host atom, it was also searched from farther off that site. That found a lower form or pair at about one site in five, as their records say. Other guests had that search only in a few roomy hosts. About 600 of the searched sites also had a wider search in VASP, which led to a still lower form or pair at about 4% of them, so some of the rest probably have one too.", "lab check": "This method passed its lab check on elemental metals. The main method differed from the measured residual resistivities of 67 solutes and vacancies, in 12 elemental metals, by 30% on average, where our limit for passing is 35%. The 6 vacancies were off by a factor of 1.6 on average (5 too high), and the 12 solutes in cobalt by a factor of 1.6 on average (11 too low). The worst was a magnetic solute, too low by a factor of 4.9 in r²SCAN, but within a quarter in three other functionals. The main method differed from 6 less certain values, among them Ru's only two, by a factor of 2.3 on average. We found no measurement for Rh, Ir or a compound.", "host": {"formula": "W", "structure": "bcc", "space group": "Im-3m (229)", "a, b and c in r²SCAN, Å": [3.169, 3.169, 3.169]}, "defects": [{"defect": "Br on the W site", "the added resistivity in the dilute limit, in µΩ·cm per at.%, as a mean over directions": {"r²SCAN": 10.3, "PBEsol": 9.04, "RPBE": 9.69, "LAK": 11.5}, "the methods' range, as % of their mean": 24, "that resistivity from the small cell, in r²SCAN": {"relaxed": 10.2, "with the host's atoms left on their sites": 10.1, "relaxed, with spin–orbit coupling": 15.5}, "the relaxed defect, in r²SCAN": {"nearest atoms' distances from it, Å (and those of their sites in the perfect crystal)": ["4 W at 2.75 (2.73)", "4 W at 2.78 (2.76)", "1 W at 3.19 (3.14)", "4 W at 3.21 (3.17)", "1 W at 3.23 (3.20)"], "largest move of a host atom, Å": 0.05, "swelling of the crystal at a fixed number of sites, Å³, from the stress": 1.5, "Bader charge, e": -0.64}, "search": {"starts": 1}, "doubts": ["Some of these results are doubtful; see the notes after them."], "notes_on_the_results": {"doubts": ["Spin–orbit coupling, which these values lack, raises the small cell's by 52%."]}}], "series": ["The resistivity of Br in place of an atom in conductors for wiring", "The resistivity of foreign atoms on the W site of W"], "structures, in r²SCAN": {"crystal": {"primitive vectors, Å": [[-1.5845, 1.5845, 1.5845], [1.5845, -1.5845, 1.5845], [1.5845, 1.5845, -1.5845]], "atoms, Å": ["W 0 0 0"], "supercell, in primitive vectors": [[6, 0, 0], [0, 6, 0], [0, 0, 6]]}, "Br on the W site": {"place in the crystal, Å": [0.0, 0.0, 0.0], "nearest atoms, from there": ["Br 0 0.027 0", "W 1.597 1.597 -1.597", "W -1.597 1.597 -1.597", "W -1.597 1.597 1.597", "W 1.597 1.597 1.597", "W -1.598 -1.598 1.598", "W 1.598 -1.598 1.598", "W 1.598 -1.598 -1.598", "W -1.598 -1.598 -1.598", "W 0 -3.208 0", "W 3.211 -0.002 0", "W -3.211 -0.002 0", "W 0 -0.002 3.211", "W 0 -0.002 -3.211", "W 0 3.214 0", "W 0 3.168 -3.168", "W 3.168 3.168 0", "W -3.168 3.168 0", "W 0 3.168 3.168", "W 0 -3.168 3.168", "W -3.168 0 3.168", "W 3.168 0 3.168", "W 0 -3.168 -3.168", "W 3.168 0 -3.168", "W 3.168 -3.168 0", "W -3.168 0 -3.168", "W -3.168 -3.168 0"]}}, "run_times": ["r²SCAN relaxation of the perfect crystal in our DFT code (1 atoms): 5 s on 8 vCPUs (AMD EPYC).", "r²SCAN relaxations from several starts, without symmetry, in our DFT code (64 atoms): 582 s on 16 vCPUs (AMD EPYC).", "r²SCAN search for lower electronic states in our DFT code (64 atoms): 888 s on 16 vCPUs (Intel Xeon 6975P-C).", "PBEsol stresses of the perfect crystal, for its volume, in our DFT code (1 atoms): 7 s on 8 vCPUs (AMD EPYC).", "PBEsol search for lower electronic states in our DFT code (64 atoms): 385 s on 16 vCPUs (Intel Xeon Platinum 8488C).", "RPBE stresses of the perfect crystal, for its volume, in our DFT code (1 atoms): 7 s on 8 vCPUs (AMD EPYC).", "RPBE search for lower electronic states in our DFT code (64 atoms): 452 s on 16 vCPUs (AMD EPYC 9755).", "r²SCAN relaxation in our DFT code (216 atoms): 2,300 s on 16 vCPUs (Intel Xeon).", "r²SCAN residual resistivity in our DFT code, in which at least one calculation stopped for want of memory: 692 s on 16 vCPUs (Intel Xeon 6975P-C).", "r²SCAN residual resistivity in our DFT code (216 atoms): 38 s on one H100.", "PBEsol residual resistivity in our DFT code, in which at least one calculation stopped for want of memory: 1,067 s on 16 vCPUs (Intel Xeon 6975P-C).", "PBEsol residual resistivity in our DFT code (216 atoms): 31 s on one H100.", "RPBE residual resistivity in our DFT code, in which at least one calculation stopped for want of memory: 674 s on 16 vCPUs (Intel Xeon 6975P-C).", "RPBE residual resistivity in our DFT code (216 atoms): 35 s on one H100.", "LAK stresses of the perfect crystal, for its volume, in our DFT code (1 atoms): 7 s on 8 vCPUs (AMD EPYC).", "LAK residual resistivity in our DFT code, in which at least one calculation stopped for want of memory: 268 s on 16 vCPUs (AMD EPYC 9755).", "LAK residual resistivity in our DFT code (216 atoms): 47 s on one H100.", "r²SCAN residual resistivity in our DFT code, 2 runs (64 atoms): 91 to 110 s each on 16 vCPUs (Intel Xeon, Intel Xeon 6975P-C).", "r²SCAN+SOC residual resistivity in our DFT code (64 atoms): 411 s on 16 vCPUs (AMD EPYC 9R45).", "r²SCAN single point on the perfect supercell in our DFT code, 2 runs (64 to 216 atoms): 17 to 57 s each on 16 vCPUs (AMD EPYC).", "PBEsol single point on the perfect supercell in our DFT code (216 atoms): 54 s on 16 vCPUs (AMD EPYC).", "RPBE single point on the perfect supercell in our DFT code (216 atoms): 72 s on 16 vCPUs (AMD EPYC).", "r²SCAN stresses of the perfect crystal, for its volume, in our DFT code (1 atoms): 6 s on 8 vCPUs (AMD EPYC)."]}